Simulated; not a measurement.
{"material": "amorphous SiO₂/largely crystalline HfO₂ with an oxide layer of 50% La and 50% Y", "family": "dipole layers between amorphous silica and largely crystalline hafnia", "design": {"dopant": "Y", "codopant": "La", "share": 50}, "added_cations_1e14_per_cm2": {"La": 3.63, "Y": 3.63}, "method": "Learned potentials made this structure. NEP89 quenched the two films, and PET-MAD relaxed them, and then, with every mass set to 25 u, melted the middle of the stack at 5000 K, held it at 3200 K for 4.5 ps, cooled it to 1400 K in 9 ps and then to 100 K, and relaxed it. r²SCAN at 500 eV (PAW, Γ point, dipole correction) then relaxed it for up to 12 steps, towards 0.12 eV/Å. Atoms tagged 0 stayed where the potentials put them, and those tagged 2 moved as one body. The undoped stacks' and crystalline oxides' values were calculated beforehand in the DFT code, with the same PAW files. A threshold shift is the vacuum step of a blank, which is the same stack with a layer of HfO₂, less this stack's.", "check_against_measurements": "This method missed its check: for six elements, differences between mean shifts were 0.32 V off, where 0.25 was allowed and predicting no change gives 0.44. That supports a large change's direction, and not its size. The other quantities are unchecked. Measured with Y alone, in other stacks: −0.14 V for 0.1 nm of its oxide, and −0.22 V for 0.7 nm (Zheng et al., IEEE Transactions on Electron Devices, 2022).", "limits": "There is no silicon channel, gate metal or fixed charge, and the layer was put at the interface by hand. The potentials have no explicit long-range electrostatics. PET-MAD's energies favour large dipoles more than r²SCAN's do, so it probably exaggerates differences between layers. The slab's free faces can set its gap. The melt's height is fixed by an assumed volume for each oxide, which the added thickness mostly repeats.", "note": "This is one small glass. Its step scatters from glass to glass by 0.6 to 1.2 V, depending on the layer, so only the mean of many is a prediction. A state's shares are as the DFT code divides it among the atoms, and another division would give other shares.", "zero_of_the_shifts": "The blank only adds HfO₂ to HfO₂, which should shift nothing, yet its vacuum step lies 0.26 ± 0.05 V from that of the stack with no layer, for an unknown cause. So the zero of these shifts is unsure by about that much, and those from the blank were mostly more negative than the measured ones.", "threshold_shift_of_all_cells_V": {"mean": -0.47, "standard_error": 0.073, "cells": 127, "mean_from_the_stack_with_no_layer": -0.209}, "r2SCAN": {"vacuum_step_hafnia_less_silica_eV": -1.752, "slab_gap_eV": 3.494, "highest_filled_state_shares": {"O": 0.93, "Si": 0.03, "Hf": 0.02, "Y": 0.01, "La": 0.01}, "lowest_empty_state_shares": {"O": 0.42, "Si": 0.0, "Hf": 0.55, "Y": 0.03, "La": 0.0}, "threshold_shift_V": 0.522, "largest_force_left_eV_per_angstrom": 0.078, "dopants": {"La": {"effective_coordination_number": 4.99, "oxygen_bond_angstrom": 2.411, "share_of_its_oxygens_on_Si": 0.47, "share_of_its_oxygens_on_Hf": 0.41}, "Y": {"effective_coordination_number": 5.17, "oxygen_bond_angstrom": 2.271, "share_of_its_oxygens_on_Si": 0.18, "share_of_its_oxygens_on_Hf": 0.77}}, "Si_O_Si_bridges": 44, "oxygens_on_one_Si": 8, "O_O_bonds": 0}, "structure_from_the_learned_potentials": {"cell_angstrom": [10.5, 10.5, 30.0], "elements": "O Si O O Si Si O O O O O Si O Si O Si O O Si O O O O Si Si O Si O Si O Si O O O Si Si O O Si O O O Si O Si O Si Si Si O O O Si Si O O O Si O O O O O O O Si O O O O O O O O O Hf Hf O O O O O O O O Hf O O O O O O O Hf O O O O O O Hf Hf O O O O Hf O Hf Hf O O O Hf Hf O O O O Hf O O O Hf O Hf O O O Hf Hf Hf O Hf O Hf O Hf Hf Hf Hf O O Hf O Y O Y Y La La O O O O O Y O La O O O La O", "tags": "10000011001001100010110110111100101010111001000100110000111000100000101021221112222212211222121221111221111112211112122111212222222222111122111111111111111111111111", "positions_angstrom": [[8.398, 9.412, 9.879], [5.124, 1.172, 6.473], [5.323, 3.706, 8.811], [8.865, 1.651, 6.176], [7.66, 2.62, 6.695], [10.136, 1.412, 7.146], [5.32, 1.826, 14.894], [3.889, 0.492, 10.38], [8.237, 4.099, 6.442], [4.528, 6.225, 8.817], [0.034, 8.622, 12.475], [8.641, 9.618, 8.303], [7.549, 8.554, 5.451], [4.732, 1.32, 11.423], [3.676, 2.559, 11.855], [0.167, 6.698, 8.837], [8.772, 8.165, 7.601], [3.753, 8.69, 9.278], [2.891, 9.989, 9.666], [9.89, 0.076, 8.024], [9.537, 1.787, 10.692], [8.66, 1.292, 13.393], [0.75, 8.021, 8.041], [9.842, 7.333, 11.784], [1.24, 9.735, 12.311], [2.434, 0.303, 8.337], [7.363, 8.629, 10.913], [6.927, 9.532, 12.122], [2.557, 3.427, 11.077], [3.285, 4.5, 10.182], [5.025, 7.752, 8.861], [9.002, 6.321, 5.632], [6.02, 1.886, 10.584], [10.246, 2.674, 8.174], [6.178, 9.138, 17.718], [6.013, 2.256, 9.008], [0.605, 0.777, 12.526], [3.163, 4.462, 7.414], [10.464, 2.791, 9.787], [1.728, 4.272, 12.192], [3.062, 0.444, 16.189], [3.552, 1.296, 6.093], [1.809, 5.321, 7.111], [4.928, 0.589, 12.791], [9.44, 5.14, 6.661], [1.423, 5.681, 8.664], [2.34, 0.419, 6.727], [0.13, 4.523, 12.018], [8.935, 7.883, 5.992], [7.305, 10.165, 7.578], [1.713, 9.643, 10.735], [10.017, 3.255, 12.867], [4.047, 4.688, 8.806], [1.264, 8.144, 6.492], [5.156, 1.198, 8.111], [0.493, 4.634, 6.391], [6.19, 7.968, 9.976], [9.747, 1.652, 12.308], [1.533, 2.52, 10.188], [9.471, 5.82, 8.138], [0.996, 1.225, 6.321], [10.416, 8.448, 5.588], [10.179, 5.942, 12.611], [2.024, 6.709, 6.245], [6.22, 2.295, 5.983], [6.49, 9.203, 6.53], [7.465, 2.416, 8.299], [5.609, 8.139, 7.386], [0.008, 7.128, 10.34], [2.268, 9.375, 6.204], [10.171, 4.264, 10.467], [5.518, 10.246, 5.795], [4.332, 5.019, 24.499], [1.527, 10.036, 18.241], [6.816, 10.268, 22.731], [8.291, 3.268, 24.118], [3.979, 4.861, 18.223], [5.782, 8.694, 20.878], [5.731, 1.328, 20.879], [1.566, 3.265, 22.732], [4.334, 8.517, 24.496], [6.814, 3.269, 22.736], [9.539, 3.277, 22.531], [4.334, 1.518, 24.496], [6.594, 2.324, 18.19], [5.702, 5.019, 23.026], [4.292, 10.27, 22.539], [6.033, 5.0, 18.505], [10.094, 2.394, 18.181], [1.567, 6.765, 22.735], [1.892, 1.513, 24.546], [9.586, 1.52, 24.484], [8.225, 2.092, 20.127], [0.453, 5.016, 23.018], [1.043, 8.065, 16.346], [7.146, 8.519, 24.547], [1.891, 5.013, 24.548], [0.66, 1.766, 20.862], [1.243, 6.656, 19.209], [6.269, 5.019, 20.986], [10.32, 9.059, 17.569], [0.456, 8.514, 23.015], [4.288, 6.77, 22.54], [9.268, 10.354, 16.623], [0.137, 4.932, 20.954], [5.977, 9.307, 16.141], [8.417, 1.229, 17.9], [2.752, 5.061, 21.208], [5.934, 2.954, 16.324], [0.457, 1.514, 23.014], [7.147, 1.517, 24.546], [2.919, 1.084, 19.991], [4.0, 3.29, 16.973], [1.204, 10.267, 20.206], [2.675, 3.209, 20.692], [1.892, 8.516, 24.546], [9.525, 4.889, 16.063], [6.816, 6.768, 22.736], [1.569, 10.266, 22.729], [6.166, 6.769, 19.982], [3.2, 6.155, 16.946], [9.493, 7.256, 18.036], [9.585, 5.02, 24.492], [9.825, 3.254, 20.022], [9.587, 8.517, 24.487], [8.292, 6.766, 24.119], [4.287, 3.274, 22.541], [9.539, 6.769, 22.53], [7.145, 5.018, 24.549], [3.037, 3.264, 24.125], [8.293, 10.267, 24.116], [5.704, 1.518, 23.024], [9.542, 10.269, 22.53], [3.039, 10.264, 24.122], [8.066, 7.624, 20.358], [6.365, 3.184, 19.992], [4.4, 3.374, 19.755], [2.542, 6.949, 20.664], [3.038, 6.764, 24.125], [5.705, 8.519, 23.024], [4.446, 10.269, 20.301], [2.877, 9.017, 20.593], [2.023, 3.795, 18.843], [9.795, 6.611, 20.08], [6.53, 7.569, 18.066], [7.795, 5.717, 17.212], [9.748, 10.196, 19.361], [9.61, 2.949, 15.175], [2.038, 1.902, 17.457], [3.23, 8.777, 16.535], [6.778, 0.1, 14.152], [6.641, 4.65, 15.776], [7.223, 10.1, 18.549], [2.359, 9.696, 13.443], [8.822, 4.903, 19.2], [0.43, 8.388, 20.932], [7.998, 9.815, 20.647], [4.724, 9.533, 18.422], [0.911, 5.799, 16.976], [7.88, 1.989, 16.099], [8.258, 7.41, 11.581], [4.176, 6.645, 19.549], [3.042, 1.405, 14.188], [1.181, 2.554, 15.606]]}, "structure_after_r2SCAN": {"cell_angstrom": [10.5, 10.5, 30.0], "elements": "O Si O O Si Si O O O O O Si O Si O Si O O Si O O O O Si Si O Si O Si O Si O O O Si Si O O Si O O O Si O Si O Si Si Si O O O Si Si O O O Si O O O O O O O Si O O O O O O O O O Hf Hf O O O O O O O O Hf O O O O O O O Hf O O O O O O Hf Hf O O O O Hf O Hf Hf O O O Hf Hf O O O O Hf O O O Hf O Hf O O O Hf Hf Hf O Hf O Hf O Hf Hf Hf Hf O O Hf O Y O Y Y La La O O O O O Y O La O O O La O", "tags": "10000011001001100010110110111100101010111001000100110000111000100000101021221112222212211222121221111221111112211112122111212222222222111122111111111111111111111111", "positions_angstrom": [[8.398, 9.396, 9.88], [5.124, 1.172, 6.473], [5.323, 3.706, 8.811], [8.865, 1.651, 6.176], [7.66, 2.62, 6.695], [10.136, 1.412, 7.146], [4.952, 1.63, 14.86], [3.842, 0.55, 10.326], [8.237, 4.099, 6.442], [4.528, 6.225, 8.817], [-0.014, 8.549, 12.478], [8.641, 9.618, 8.303], [7.549, 8.554, 5.451], [4.684, 1.314, 11.415], [3.642, 2.563, 11.863], [0.167, 6.698, 8.837], [8.772, 8.165, 7.601], [3.753, 8.69, 9.278], [2.88, 9.982, 9.666], [9.89, 0.076, 8.024], [9.504, 1.73, 10.669], [8.516, 1.238, 13.338], [0.75, 8.021, 8.041], [9.801, 7.267, 11.772], [1.171, 9.67, 12.312], [2.434, 0.303, 8.337], [7.357, 8.605, 10.903], [6.92, 9.485, 12.126], [2.526, 3.417, 11.068], [3.258, 4.486, 10.169], [5.025, 7.752, 8.861], [9.002, 6.321, 5.632], [5.99, 1.883, 10.589], [10.246, 2.674, 8.174], [5.508, 8.902, 17.524], [6.013, 2.256, 9.008], [0.511, 0.696, 12.534], [3.163, 4.462, 7.414], [10.439, 2.751, 9.79], [1.666, 4.222, 12.194], [2.546, 0.329, 16.058], [3.552, 1.296, 6.093], [1.809, 5.321, 7.111], [4.804, 0.491, 12.732], [9.44, 5.14, 6.661], [1.423, 5.681, 8.664], [2.34, 0.419, 6.727], [0.061, 4.45, 12.017], [8.935, 7.883, 5.992], [7.305, 10.165, 7.578], [1.729, 9.614, 10.768], [9.922, 3.185, 12.841], [4.047, 4.688, 8.806], [1.264, 8.144, 6.492], [5.156, 1.198, 8.111], [0.493, 4.634, 6.391], [6.182, 7.959, 9.972], [9.654, 1.587, 12.292], [1.508, 2.492, 10.195], [9.471, 5.82, 8.138], [0.996, 1.225, 6.321], [10.416, 8.448, 5.588], [10.116, 5.876, 12.6], [2.024, 6.709, 6.245], [6.22, 2.295, 5.983], [6.49, 9.203, 6.53], [7.465, 2.416, 8.299], [5.609, 8.139, 7.386], [0.006, 7.101, 10.345], [2.268, 9.375, 6.204], [10.13, 4.222, 10.458], [5.518, 10.246, 5.795], [3.65, 4.772, 24.296], [0.839, 9.919, 18.036], [6.134, 10.021, 22.529], [7.609, 3.022, 23.916], [3.409, 4.639, 17.989], [5.123, 8.424, 20.671], [5.073, 1.063, 20.678], [0.884, 3.018, 22.53], [3.652, 8.27, 24.293], [6.131, 3.022, 22.533], [8.857, 3.03, 22.328], [3.652, 1.271, 24.293], [5.99, 2.052, 18.034], [5.019, 4.772, 22.823], [3.61, 10.023, 22.336], [5.471, 4.725, 18.264], [9.492, 2.157, 17.979], [0.884, 6.518, 22.532], [1.21, 1.266, 24.343], [8.904, 1.274, 24.282], [7.605, 1.869, 19.942], [-0.229, 4.769, 22.815], [0.468, 7.931, 16.095], [6.464, 8.273, 24.344], [1.209, 4.766, 24.345], [0.006, 1.533, 20.654], [0.663, 6.428, 19.103], [5.628, 4.762, 20.785], [9.716, 8.88, 17.317], [-0.226, 8.267, 22.813], [3.606, 6.524, 22.338], [8.514, 10.06, 16.38], [-0.495, 4.682, 20.76], [5.39, 9.102, 15.938], [7.801, 0.975, 17.758], [2.108, 4.809, 21.089], [5.48, 2.855, 16.217], [-0.226, 1.268, 22.812], [6.465, 1.27, 24.343], [2.283, 0.855, 19.785], [3.482, 3.123, 16.695], [0.526, 10.052, 19.993], [2.045, 2.99, 20.493], [1.21, 8.27, 24.344], [9.028, 4.781, 15.916], [6.133, 6.521, 22.534], [0.887, 10.019, 22.527], [5.59, 6.513, 19.77], [2.684, 5.989, 16.744], [8.953, 7.094, 17.872], [8.903, 4.774, 24.289], [9.188, 3.04, 19.796], [8.904, 8.27, 24.284], [7.61, 6.52, 23.917], [3.604, 3.027, 22.338], [8.857, 6.522, 22.328], [6.462, 4.771, 24.346], [2.355, 3.017, 23.922], [7.611, 10.02, 23.914], [5.022, 1.271, 22.822], [8.86, 10.022, 22.328], [2.357, 10.018, 23.919], [7.441, 7.373, 20.153], [5.719, 2.914, 19.824], [3.77, 3.145, 19.551], [2.019, 6.689, 20.498], [2.356, 6.517, 23.922], [5.022, 8.272, 22.821], [3.777, 10.0, 20.059], [2.201, 8.779, 20.413], [1.45, 3.62, 18.634], [9.207, 6.397, 19.902], [5.903, 7.339, 17.866], [7.265, 5.587, 16.999], [9.054, 10.012, 19.108], [9.161, 2.826, 15.092], [1.45, 1.687, 17.335], [2.689, 8.643, 15.922], [6.578, -0.021, 14.167], [6.195, 4.502, 15.54], [6.524, 9.872, 18.384], [2.23, 9.575, 13.513], [8.228, 4.71, 18.974], [-0.327, 8.23, 20.725], [7.353, 9.546, 20.446], [4.031, 9.251, 18.179], [0.397, 5.664, 16.821], [7.402, 1.859, 15.974], [8.226, 7.354, 11.544], [3.598, 6.346, 19.381], [2.771, 1.469, 14.167], [0.728, 2.462, 15.495]]}, "run_times": ["melt and quench of 2 cells with the learned potential PET-MAD, 64 runs (164 atoms): 2,555 to 6,030 s each on 4 vCPUs (AMD EPYC, Intel Xeon).", "r²SCAN relaxation, 128 runs (164 atoms): 91 to 1,056 s each on 16 vCPUs (AMD EPYC, Intel Xeon).", "HSE06 single point, 4 runs (164 atoms): 394 to 1,043 s each on 16 vCPUs (AMD EPYC, Intel Xeon)."]}